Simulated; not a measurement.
{"formula": "PdZr6N4", "space_group": "Cmcm", "property": "plasma frequency and Fermi velocity", "method": {"name": "r²SCAN", "program": "The DFT code and BoltzTraP2 26.3.1", "known_error": "In our tests on 28 metals, its plasma frequencies missed the measured ones by 13% in the median and were mostly too high, most of all in the magnets Fe and FeSn, at 1.7 and 2.6 times the measured."}, "notes": ["BoltzTraP2 interpolated the bands from 342 irreducible k-points. The sums over the Fermi surface are at 300 K, without spin–orbit coupling. The plasma frequency is Drude's, unscreened. All electrons are taken to have one mean free path λ, which isn't calculated. Correlations that make electrons heavier are left out."], "structure": {"cell": {"a": 3.3, "b": 11.083, "c": 17.285}, "sites": [["Pd", "4c", 0, 0.1584, 0.25], ["Zr", "4a", 0, 0, 0], ["Zr", "4c", 0, 0.8495, 0.25], ["Zr", "8f", 0, 0.2766, 0.0786], ["Zr", "8f", 0, 0.4628, 0.6498], ["N", "8f", 0, 0.0947, 0.6204], ["N", "8f", 0, 0.3628, 0.5389]], "relaxed_in": "r²SCAN", "starting_structure": "a calculated one from the Alexandria database"}, "values": {"plasma_frequency_eV": 3.03, "rms_fermi_velocity_1e5_m_per_s": 3.62, "resistivity_times_mean_free_path_1e-16_ohm_m2": 21.5, "lowest_plasma_frequency_eV": 2.41, "highest_plasma_frequency_eV": 3.49, "resistivity_times_mean_free_path_along_best_axis_1e-16_ohm_m2": 16.5, "resistivity_times_mean_free_path_along_worst_axis_1e-16_ohm_m2": 31.7}, "ground_state": {"method": "r²SCAN", "program": "dft", "energy_above_hull_meV_per_atom": 21, "magnetic_order": "none"}, "notes_on_the_results": {"notes": ["The plasma frequency is 3.49 eV along a, 3.08 along b and 2.41 along c, with a root mean square of 3.03. On their own k-mesh, these sums have 0.39 states per eV and atom at the Fermi level.", "The resistivity times λ is 16.5 × 10⁻¹⁶ Ω m² along a, 21.1 along b and 31.7 along c, with a harmonic mean of 21.5."]}, "run_times": {"this_property": ["r²SCAN single point with band energies, 5 runs (22 atoms, 160 k-points): from 15 s (bands at 143 k-points) to 1.8 min (bands at 320 k-points) on 16 vCPUs, summing to 4.7 min.", "BoltzTraP2, band interpolation and Boltzmann transport, 3 runs (22 atoms, 12 bands): from 4 s (342 irreducible k-points) to 5 s (143 irreducible k-points) on 4 vCPUs (AMD EPYC), summing to 14 s.", "Together these used 75 vCPU-minutes."]}}